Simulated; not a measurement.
{"formula": "Cs2NaMnBr6", "space_group": "P-3m1", "property": "relaxed structure and formation energy", "method": {"name": "r²SCAN+U+rVV10 (U = 1.7 eV on Mn)", "program": "dft", "known_error": "On oxides and halides with a U in our tests, it missed measured formation enthalpies by 0.03 eV per atom and volumes by 2% on average. Its competing phases and elements may have used any of our builds. Put on one zero, their energies agreed within 0.13 meV per atom in nine of ten, but about one magnetic run in fifty ended in another state."}, "notes": ["A learned potential took the relaxation's first steps, and DFT finished it. No distortion of lower symmetry was looked for, except any that an order of spins or orbitals brings, so the crystal may be unstable against one.", "The hull is built from a list of measured and predicted phases of these elements, in the same method. Most of those were relaxed by a learned potential and then loosely by DFT, which in a few left the potential's cell as it was.", "The energies of the metals with a U, and of O₂, F₂ and Cl₂, each have a shift that is fitted to measured formation enthalpies.", "The states at the Fermi level are averaged over about 0.1 eV.", "The formation energy is relative to bcc Cs, bcc Na, Mn's fitted energy and solid Br₂.", "Our list of phases has no other structure of this formula, so none was compared.", "r²SCAN+U+rVV10 can choose the wrong magnetic order, or give one to a crystal that really has none."], "caution": "Some of these results are doubtful; see the notes after them.", "values": {"formation_energy_eV_per_atom": -1.579, "energy_above_hull_meV_per_atom": 29, "band_gap_eV": 0.0, "states_at_fermi_level_per_eV_per_atom": 0.23, "unenhanced_sommerfeld_coefficient_mJ_per_K2_per_mol_of_atoms": 0.54, "density_g_per_cm3": 4.23, "volume_Å3_per_atom": 32.33, "magnetic_order": "ferromagnetic", "kind_of_order_is_decided_in_this_method": false, "net_moment_μB_per_formula_unit": 4.0, "dimensions_of_bonding": 3, "is_polar": false, "nearest_neighbours_Å": {"Mn–Br": 2.61, "Na–Br": 2.85, "Cs–Br": 3.73}, "neighbours": {"Cs": "12 Br (6 at 3.73, 3 at 3.80 and 3 at 4.18 Å) [CsBr₁₂ anticuboctahedron]", "Na": "6 Br at 2.85 Å [NaBr₆ octahedron, angles 81 to 99°]", "Mn": "6 Br at 2.61 Å [MnBr₆ octahedron]", "Br": "1 Mn at 2.61 Å, 1 Na at 2.85 Å and 4 Cs (2 at 3.73, 1 at 3.80 and 1 at 4.18 Å)"}, "shortest_distances_of_other_pairs_Å": {"Na–Mn": 3.35}, "lowest_mixture_of_other_formulas": [{"formula": "CsMnBr3", "space_group": "P6_3/mmc", "share_of_atoms": 0.5, "formation_energy_eV_per_atom": -1.643, "structure_is_from": "the Materials Project"}, {"formula": "CsBr3", "space_group": "Pnma", "share_of_atoms": 0.2, "formation_energy_eV_per_atom": -1.102, "structure_is_from": "the Materials Project"}, {"formula": "NaBr", "space_group": "Fm-3m", "share_of_atoms": 0.2, "formation_energy_eV_per_atom": -1.8, "structure_is_from": "the Materials Project"}, {"formula": "CsBr", "space_group": "Pm-3m", "share_of_atoms": 0.1, "formation_energy_eV_per_atom": -2.06, "structure_is_from": "the Materials Project"}], "energy_above_that_mixture_meV_per_atom": 29}, "structure": {"cell": {"a": 7.461, "c": 6.706}, "sites": [["Cs", "2d", "1/3", "2/3", 0.2545], ["Na", "1a", 0, 0, 0], ["Mn", "1b", 0, 0, 0.5], ["Br", "6i", 0.166, 0.834, 0.7208]], "relaxed_in": "r²SCAN+U+rVV10 (U = 1.7 eV on Mn)", "before_relaxation": {"source": "a calculated one from the Alexandria database", "space_group": "P-3m1", "cell": {"a": 7.724, "c": 7.076}, "sites": [["Cs", "2d", "1/3", "2/3", 0.291], ["Na", "1a", 0, 0, 0], ["Mn", "1b", 0, 0, 0.5], ["Br", "6i", 0.158, 0.842, 0.7117]]}}, "notes_on_the_results": {"notes": ["Another state ties with parallel spins, which are shown by convention.", "Through its 6 Br, Na shares faces with 2 Mn. Through its 6 Br, Mn shares faces with 2 Na. That count leaves out Cs.", "The magnetic order is undecided, since the lowest states are too close to rank with confidence.", "The Mn ions lie on a symmetry axis and, by a rough count from the net moment, may have their d level partly filled. Uniform strains that split it led to no clearly lower state, but no run started from a Jahn–Teller distortion that alternates from ion to ion. So r²SCAN+U+rVV10 could have missed a gap that needs such a distortion, or an order of the orbitals or charges.", "Occupations of the d shells' natural orbitals, out of 1 for each spin, with U = 1.7 eV on Mn: Mn, majority 1.00 × 3, 0.90 × 2 and minority 0.16 × 2, 0.04 × 3.", "The electrons with a U may settle in several states, and this is the lowest that a search found in this cell.", "It has no gap, as the valence and conduction bands overlap, by at least 0.36 eV.", "The crystal comes out as a metal with its U, which suits insulators: a U favours moments, and an order of charges or orbitals that would open a gap can be missed."]}, "run_times": {"relaxation_and_ground_state": ["The learned potential PET-OMat, first guess at the structure, which DFT may not use (10 atoms): 7 s on 4 vCPUs (Intel Xeon).", "r²SCAN+U+rVV10 single point, 18 runs (10 atoms, spin-polarised): from 8 s (18 k-points, light settings) to 28 s (36 k-points) on 4 vCPUs, summing to 4.4 min.", "r²SCAN+U+rVV10 single point, 8 runs (spin-polarised): from 7 s (10 atoms, 128 k-points, light settings) to 40 s (20 atoms, 192 k-points) on 16 vCPUs, summing to 2.5 min.", "r²SCAN+U+rVV10 search for the lowest filling of the orbitals, 2 runs (10 atoms, 9 k-points, spin-polarised, light settings): 10 to 16 s each on 4 vCPUs (Intel Xeon).", "r²SCAN+U+rVV10 relaxation (10 atoms, 150 k-points, spin-polarised, 7 steps): 18 s on 16 vCPUs (Intel Xeon).", "r²SCAN+U+rVV10 single point with band energies, 2 runs (10 atoms, 384 k-points, spin-polarised): 16 s (bands at 102 k-points) and 22 s (bands at 8 k-points) on 16 vCPUs.", "Together these used 74 vCPU-minutes."]}}